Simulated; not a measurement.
{"formula": "Ti6VZn5", "space_group": "Cmmm", "property": "orbital make-up of the electronic states", "method": {"name": "r²SCAN, with Löwdin's projections of the states", "program": "our DFT code", "known_error": "In our tests on 61 crystals, our DFT code and VASP agreed within 0.05 eV on a centre and 1 point on a share nine times in ten, but another choice of orbitals often changes a share by 10 to 60% of itself, and typically moves a centre by 0.1 eV, or by 0.3 for an early metal's d and 0.7 for a metal's p."}, "notes": ["Our DFT code projects the states on free atoms' orbitals, made orthogonal by Löwdin's method, and our own script averages over energy, so counts and shares are approximate.", "A shell's centre is the mean energy of the middle 80% of its filled states, over all its element's atoms, and its marks are the means around their 10% and 90% points. Its count includes its share of the bonds, so a formally empty shell has one too.", "In our tests against measurement (in arXiv:1505.05245 and arXiv:2007.11150), r²SCAN put the d states of Zn and Cd 1.6 to 3.2 eV too high.", "Energies are from the Fermi level, and states are counted down to −17 eV. A shell may have gaps between its marks, so its centre is a mean and needn't be a level. Weight in a distant band can pull a mark far out, and the centre too.", "Densities of states are of both spins, and are converged to about 5%, except beside narrow peaks and in dips. Those at the Fermi level are averaged over about 0.1 eV, so beside a steep edge they take in its tail.", "The rest of the states lies in shells that aren't named, such as most elements' outer s, or in no orbital, as between the atoms. Most metals' empty p shells aren't projected on, so their neighbours' counts and shares take in part of that weight.", "The remaining notes are on the crystal's structure and ground state.", "r²SCAN can give a metal moments that are too large, or that the real one lacks, and can choose the wrong order."], "structure": {"cell": {"a": 4.457, "b": 13.365, "c": 6.222}, "sites": [["Ti", "4k", 0, 0, 0.2461], ["Ti", "8n", 0, 0.3334, 0.2442], ["V", "2b", 0.5, 0, 0], ["Zn", "2c", 0.5, 0, 0.5], ["Zn", "4i", 0, 0.1621, 0], ["Zn", "4j", 0, 0.1668, 0.5]], "relaxed_in": "r²SCAN", "starting_structure": "a calculated one from the Alexandria database"}, "values": {"filled_shells": {"Ti 3d": {"electrons_per_atom": 3.1, "centre_eV": -1.41, "lower_mark_eV": -4.1, "upper_mark_eV": -0.3}, "V 3d": {"electrons_per_atom": 4.0, "centre_eV": -1.55, "lower_mark_eV": -2.8, "upper_mark_eV": -0.6}, "Zn 3d": {"electrons_per_atom": 9.9, "centre_eV": -7.23, "lower_mark_eV": -7.4, "upper_mark_eV": -7.0}}, "states_at_the_fermi_level_per_eV_per_atom": 0.49, "mean_states_per_eV_per_atom_in_ranges_from_the_fermi_level": {"−1.5 to 0 eV": 0.93, "−0.3 to 0 eV": 0.68, "0 to 0.3 eV": 0.65, "0 to 1.5 eV": 0.98}, "shares_at_the_fermi_level_percent": {"Ti 3d": 72, "V 3d": 12, "Zn 3d": 1, "the rest": 15}, "states_at_the_fermi_level_per_eV_per_atom_of_its_element": {"Ti 3d": 0.71, "V 3d": 0.69, "Zn 3d": 0.013}}, "ground_state": {"method": "r²SCAN", "program": "our DFT code", "energy_above_hull_meV_per_atom": 19, "magnetic_order": "antiferromagnetic"}, "notes_on_the_results": {"notes": ["Within 1.5 eV of the Fermi level the density of states, per eV and atom and averaged over about 0.1 eV, is highest (1.58) at +1.45 eV. Within 1.5 eV of the Fermi level it is lowest (0.49) at the Fermi level."]}, "run_times": {"this_property": ["Our DFT code, r²SCAN single point with density of states (24 atoms, 243 k-points, 1,536-point k-mesh for the density of states, spin-polarised): 2.9 min on 16 vCPUs (AMD EPYC)."]}}